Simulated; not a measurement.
{"formula": "La2CoSn4", "space_group": "Amm2", "property": "relaxed structure and formation energy", "method": {"name": "r²SCAN", "program": "dft", "known_error": "On magnetic metals in our tests, it missed measured formation enthalpies by 0.08 eV per atom and volumes by 2% on average. Its competing phases and elements may have used one too. Put on one zero, their energies agreed within 0.13 meV per atom in nine of ten, but about one magnetic run in fifty ended in another state."}, "notes": ["A learned potential took the relaxation's first steps, and DFT finished it. No distortion of lower symmetry was looked for, except any that an order of spins or orbitals brings, so the crystal may be unstable against one.", "The values with spin–orbit coupling rest on a further run, with no atom moved and the spins started along c. All the others leave it out.", "The hull is built from a list of measured and predicted phases of these elements, in the same method. Most of those were relaxed by a learned potential and then loosely by DFT, which in a few left the potential's cell as it was.", "In our tests the cohesive energies of 22 transition metals missed by 0.4 eV per atom on average, and a compound carries its elements' errors in proportion.", "The states at the Fermi level are averaged over about 0.1 eV.", "A label such as La1 counts that element's sites, in the structure's order.", "The formation energy is relative to double hcp La, ferromagnetic fcc Co (lower in r²SCAN than its usual form) and grey Sn.", "Our list of phases has no other structure of this formula, so none was compared.", "r²SCAN puts the magnetic metals Cr, Fe and Co too low in energy beside many of their compounds, so one that has been made can seem unstable, most of all where that element is among its competing phases. In our tests, the formation energies of CoSb, Co₂P, Zr₂Co, HfCo₂, FeGe, FeSi and Cr₃Si lay about 0.1 to 0.2 eV per atom above measured ones, but those of Pt's alloys with Cr or Fe (CrPt₃, FePt, FePt₃ and Fe₃Pt) lay about as far below. r²SCAN puts grey tin, the reference for Sn, about 0.1 eV per atom too far below white tin, the metal (against the real difference in Mehl et al., arXiv:2010.07168). So a metal's formation energy can be about 0.1 eV too high for each Sn atom, as our fit to measured intermetallics also finds, with a wide scatter. That changes its energy above the hull only where elemental Sn is a competing phase.", "r²SCAN can give a metal moments that are too large, or that the real one lacks, and can choose the wrong order."], "caution": "Some of these results are doubtful; see the notes after them.", "values": {"formation_energy_eV_per_atom": -0.617, "energy_above_hull_meV_per_atom": 6, "cohesive_energy_eV_per_atom": 4.28, "band_gap_eV": 0.0, "states_at_fermi_level_per_eV_per_atom": 0.4, "unenhanced_sommerfeld_coefficient_mJ_per_K2_per_mol_of_atoms": 0.95, "density_g_per_cm3": 7.25, "volume_Å3_per_atom": 26.56, "magnetic_order": "antiferromagnetic", "kind_of_order_is_decided_in_this_method": true, "net_moment_μB_per_formula_unit": 0.0, "formation_energy_with_spin_orbit_eV_per_atom": -0.619, "band_gap_with_spin_orbit_eV": 0.0, "states_at_fermi_level_with_spin_orbit_per_eV_per_atom": 0.41, "dimensions_of_bonding": 3, "is_polar": true, "nearest_neighbours_Å": {"Co–Sn": 2.54, "Sn–Sn": 2.93, "La–Sn": 3.35}, "neighbours": {"La1": "10 Sn at 3.35 to 3.59 Å", "La2": "10 Sn at 3.38 to 3.67 Å and 4 Co at 3.56 Å", "Co": "5 Sn (1 at 2.54, 2 at 2.55 and 2 at 2.58 Å) and 5 La (4 at 3.56 and 1 at 3.66 Å)", "Sn1 and Sn4": "2 Co at 2.55 to 2.58 Å (125 to 126° apart), 4 Sn at 3.22 Å and 4 La at 3.36 to 3.54 Å", "Sn2": "1 Co at 2.54 Å, 2 Sn at 2.93 Å and 6 La (4 at 3.38 and 2 at 3.59 Å)", "Sn3": "2 Sn at 2.93 Å (102° apart) and 6 La (4 at 3.35 and 2 at 3.67 Å)"}, "lowest_mixture_of_other_formulas": [{"formula": "La3Sn5", "space_group": "Fdd2", "share_of_atoms": 0.457, "formation_energy_eV_per_atom": -0.801, "structure_is_by_analogy": true}, {"formula": "La2Sn5", "space_group": "Cmmm", "share_of_atoms": 0.4, "formation_energy_eV_per_atom": -0.641, "structure_is_from": "the Materials Project"}, {"formula": "Co", "share_of_atoms": 0.143}], "energy_above_that_mixture_meV_per_atom": 6}, "structure": {"cell": {"a": 4.536, "b": 4.572, "c": 17.931}, "sites": [["La", "2a", 0, 0, 0], ["La", "2b", 0.5, 0, 0.211], ["Co", "2a", 0, 0, 0.7958], ["Sn", "2a", 0, 0, 0.3623], ["Sn", "2a", 0, 0, 0.6541], ["Sn", "2b", 0.5, 0, 0.551], ["Sn", "2b", 0.5, 0, 0.8605]], "relaxed_in": "r²SCAN", "before_relaxation": {"source": "a calculated one from the Materials Project", "space_group": "Amm2", "cell": {"a": 4.61, "b": 4.651, "c": 17.13}, "sites": [["La", "2a", 0, 0, 0], ["La", "2b", 0.5, 0, 0.2046], ["Co", "2a", 0, 0, 0.7983], ["Sn", "2a", 0, 0, 0.3597], ["Sn", "2a", 0, 0, 0.653], ["Sn", "2b", 0.5, 0, 0.5384], ["Sn", "2b", 0.5, 0, 0.8588]]}}, "notes_on_the_results": {"notes": ["In its magnetic order, a distortion shifts atoms by up to 0.03 Å, which is averaged out in the structure that is given."]}, "run_times": {"relaxation_and_ground_state": ["r²SCAN single point, 5 runs (7 atoms): from 16 s (48 k-points, spin-polarised) to 40 s (270 k-points, spin-polarised, light settings) on 4 vCPUs (AMD EPYC), summing to 2.4 min.", "r²SCAN single point, 9 runs (spin-polarised): from 16 s (14 atoms, 144 k-points, light settings) to 55 s (14 atoms, 288 k-points) on 16 vCPUs (AMD EPYC), summing to 4.0 min.", "r²SCAN relaxation, 2 runs (spin-polarised): 36 s (7 atoms, 224 k-points, 7 steps) and 60 s (14 atoms, 96 k-points, 6 steps) on 16 vCPUs (AMD EPYC).", "r²SCAN single point with band energies (14 atoms, 288 k-points, bands at 184 k-points, spin-polarised): 2.2 min on 16 vCPUs (AMD EPYC).", "r²SCAN single point with density of states (14 atoms, 70 k-points, 560-point k-mesh for the density of states, spin-polarised): 52 s on 16 vCPUs (AMD EPYC).", "r²SCAN+SOC single point with density of states (14 atoms, 70 k-points, 560-point k-mesh for the density of states): 14 min on 16 vCPUs (AMD EPYC).", "Together these used 6.2 vCPU-hours."]}}